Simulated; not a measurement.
{"material": "amorphous SiO₂/largely crystalline HfO₂ with an oxide layer of 50% Nb and 50% Tm", "family": "dipole layers between amorphous silica and largely crystalline hafnia", "design": {"dopant": "Tm", "codopant": "Nb", "share": 50}, "added_cations_1e14_per_cm2": {"Nb": 3.63, "Tm": 3.63}, "method": "Learned potentials made this structure. NEP89 quenched the two films, and PET-MAD relaxed them, and then, with every mass set to 25 u, melted the middle of the stack at 5000 K, held it at 3200 K for 4.5 ps, cooled it to 1400 K in 9 ps and then to 100 K, and relaxed it. r²SCAN in our DFT code at 500 eV (PAW, Γ point, dipole correction) then relaxed it for up to 12 steps, towards 0.12 eV/Å. Atoms tagged 0 stayed where the potentials put them, and those tagged 2 moved as one body. The undoped stacks' and crystalline oxides' values were calculated beforehand in our DFT code, with the same PAW files. A threshold shift is the vacuum step of a blank, which is the same stack with a layer of HfO₂, less this stack's. The learned potential is poor for open 4f shells, so it melted Lu in place of Tm, and only the DFT relaxation tells the two apart. There Tm is trivalent, with its 4f electrons held in the core, so their levels are left out of the gap.", "check_against_measurements": "This method missed its check: for six elements, differences between mean shifts were 0.32 V off, where 0.25 was allowed and predicting no change gives 0.44. That supports a large change's direction, and not its size. The other quantities are unchecked. No measured shift was compared for Nb. No measured shift was compared for Tm.", "limits": "There is no silicon channel, gate metal or fixed charge, and the layer was put at the interface by hand. The potentials have no explicit long-range electrostatics. PET-MAD's energies favour large dipoles more than r²SCAN's do, so it probably exaggerates differences between layers. The slab's free faces can set its gap. The melt's height is fixed by an assumed volume for each oxide, which the added thickness mostly repeats.", "note": "This is one small glass. Its step scatters from glass to glass by 0.6 to 1.2 V, depending on the layer, so only the mean of many is a prediction. A state's shares are as our DFT code divides it among the atoms, and another division would give other shares.", "caution": "Some of these results are doubtful; see the notes after them.", "zero_of_the_shifts": "The blank only adds HfO₂ to HfO₂, which should shift nothing, yet its vacuum step lies 0.26 ± 0.05 V from that of the stack with no layer, for an unknown cause. So the zero of these shifts is unsure by about that much, and those from the blank were mostly more negative than the measured ones. This layer's mean shift is negative from the blank and positive from the stack with no layer, so the calculation doesn't show which way it moves a threshold.", "threshold_shift_of_all_cells_V": {"mean": -0.153, "standard_error": 0.073, "cells": 128, "mean_from_the_stack_with_no_layer": 0.112}, "r2SCAN": {"vacuum_step_hafnia_less_silica_eV": -1.556, "slab_gap_eV": 3.42, "highest_filled_state_shares": {"O": 0.92, "Si": 0.08, "Hf": 0.0, "Nb": 0.0, "Tm": 0.0}, "lowest_empty_state_shares": {"O": 0.33, "Si": 0.01, "Hf": 0.01, "Nb": 0.63, "Tm": 0.01}, "threshold_shift_V": -0.83, "largest_force_left_eV_per_angstrom": 0.075, "dopants": {"Nb": {"effective_coordination_number": 4.87, "oxygen_bond_angstrom": 1.925, "share_of_its_oxygens_on_Si": 0.33, "share_of_its_oxygens_on_Hf": 0.5}, "Tm": {"effective_coordination_number": 5.53, "oxygen_bond_angstrom": 2.23, "share_of_its_oxygens_on_Si": 0.11, "share_of_its_oxygens_on_Hf": 0.79}}, "Si_O_Si_bridges": 41, "oxygens_on_one_Si": 13, "O_O_bonds": 0}, "structure_from_the_learned_potentials": {"cell_angstrom": [10.5, 10.5, 30.0], "elements": "O Si Si Si O O O Si O O O Si Si O Si O Si Si Si O Si O O Si O O O Si Si O O O O O Si O O Si O O Si O O O O Si O O Si O O O O Si O Si O O O Si Si O O Si O O O O O O O O Hf O O Hf O O O O Hf O O Hf Hf O Hf O O O Hf O Hf O O O O O Hf O Hf O O O Hf O O Hf O O Hf Hf O O Hf O O O O Hf Hf O O O O Hf O Hf O O Hf O O O Hf O O O Hf O Hf O O Hf O Nb Tm O O O Tm O O O Tm O Nb O O O Tm O Nb O O O O Nb", "tags": "111000111110010001101110010110011100010110000011001010110000011100100001212122111212211222111112212121112212111121222211221111222212112222221121111111111111111111111111", "positions_angstrom": [[5.08, 2.427, 12.527], [7.533, 5.914, 13.069], [6.93, 6.76, 9.15], [1.159, 3.825, 6.266], [6.919, 7.622, 6.282], [6.469, 1.469, 6.503], [0.8, 5.45, 12.461], [10.119, 4.492, 11.87], [1.857, 8.009, 12.725], [7.849, 1.67, 11.236], [1.582, 9.77, 10.81], [8.874, 3.632, 6.592], [10.361, 4.846, 8.767], [3.468, 1.299, 10.727], [3.841, 4.795, 6.07], [1.033, 4.197, 7.853], [7.846, 0.888, 7.181], [7.348, 0.418, 10.307], [4.196, 10.407, 10.376], [4.77, 3.497, 5.671], [1.658, 6.521, 13.373], [10.173, 0.927, 10.588], [2.111, 0.203, 13.244], [8.081, 8.376, 7.166], [1.217, 0.791, 8.503], [7.689, 1.563, 15.262], [1.856, 8.238, 7.684], [6.162, 9.082, 14.64], [0.595, 10.419, 9.737], [8.982, 2.022, 6.885], [10.392, 9.069, 9.135], [7.517, 5.69, 10.031], [7.25, 7.252, 12.17], [8.029, 9.575, 10.982], [2.26, 1.358, 7.4], [3.602, 4.779, 7.669], [3.718, 9.927, 8.893], [9.368, 1.562, 11.841], [2.317, 4.683, 5.478], [8.703, 5.044, 12.393], [3.883, 2.669, 11.49], [7.567, 8.204, 8.725], [1.594, 2.268, 6.251], [10.159, 4.002, 5.64], [4.715, 6.122, 5.748], [6.066, 3.047, 6.554], [9.153, 8.522, 13.282], [5.773, 0.188, 10.316], [0.318, 7.854, 8.159], [0.245, 6.421, 8.933], [3.885, 9.389, 11.623], [8.157, 9.908, 6.624], [5.57, 7.575, 14.851], [4.162, 3.597, 8.611], [10.283, 4.302, 10.267], [7.824, 8.757, 12.354], [7.372, 3.883, 6.03], [3.384, 2.216, 8.212], [7.768, 0.681, 8.766], [3.17, 9.232, 7.517], [5.41, 7.195, 6.758], [4.064, 3.754, 10.237], [0.631, 6.833, 14.665], [2.339, 9.472, 12.205], [5.585, 6.609, 8.273], [2.811, 0.039, 6.624], [2.572, 2.992, 12.471], [9.612, 7.793, 7.038], [8.996, 4.578, 7.914], [4.389, 8.449, 6.826], [5.712, 3.369, 8.126], [6.658, 9.552, 13.171], [4.16, 0.032, 24.094], [1.962, 3.631, 18.49], [5.633, 0.033, 22.709], [2.684, 0.145, 20.346], [2.868, 8.79, 24.466], [8.153, 7.031, 22.514], [9.248, 0.631, 13.171], [7.087, 6.928, 18.856], [2.935, 3.594, 20.306], [8.156, 3.532, 22.516], [7.134, 8.832, 20.925], [4.161, 3.533, 24.096], [6.745, 5.285, 23.0], [4.2, 5.191, 20.601], [3.308, 3.18, 16.845], [5.628, 7.034, 22.707], [0.062, 1.782, 24.517], [0.061, 8.784, 24.519], [4.043, 0.027, 16.845], [7.134, 0.362, 18.733], [8.364, 3.649, 20.411], [4.327, 6.968, 19.047], [6.886, 5.262, 20.84], [2.907, 0.034, 22.508], [5.308, 8.781, 24.522], [2.138, 8.739, 20.904], [9.413, 3.532, 24.097], [4.221, 10.462, 19.004], [1.494, 5.287, 22.995], [1.575, 1.879, 20.744], [9.346, 5.336, 20.114], [2.6, 1.402, 17.426], [1.498, 1.784, 22.993], [0.377, 7.036, 22.704], [3.113, 5.946, 13.745], [6.748, 1.783, 23.002], [4.044, 1.851, 20.689], [9.629, 1.256, 17.027], [5.68, 5.272, 19.146], [8.353, 7.091, 20.368], [5.633, 3.534, 22.71], [1.67, 5.25, 20.88], [1.497, 8.785, 22.992], [0.382, 0.034, 22.703], [0.059, 5.284, 24.519], [5.306, 5.284, 24.522], [7.519, 9.008, 15.577], [5.457, 1.648, 19.341], [9.41, 7.033, 24.096], [8.159, 0.027, 22.516], [7.087, 3.519, 18.808], [6.9, 1.712, 20.889], [9.298, 1.954, 19.766], [8.203, 10.446, 20.336], [2.905, 3.535, 22.512], [9.415, 0.03, 24.096], [8.119, 5.285, 24.47], [8.122, 1.785, 24.471], [6.869, 7.467, 16.924], [2.865, 5.289, 24.466], [5.197, 10.28, 15.1], [5.399, 1.601, 17.196], [6.746, 8.783, 23.0], [2.901, 7.042, 22.51], [0.38, 3.535, 22.704], [2.869, 1.786, 24.465], [4.158, 7.035, 24.095], [5.309, 1.783, 24.522], [2.793, 6.819, 20.427], [1.147, 10.385, 19.028], [8.119, 8.782, 24.472], [4.772, 5.626, 14.815], [3.326, 5.99, 16.414], [2.105, 2.076, 14.073], [7.665, 1.919, 17.385], [0.37, 1.71, 14.793], [2.044, 3.522, 15.314], [10.213, 9.469, 15.696], [0.642, 1.878, 18.54], [8.162, 6.397, 14.548], [1.825, 7.302, 18.595], [4.507, 3.537, 18.719], [5.626, 1.962, 14.464], [9.374, 8.765, 19.64], [9.426, 0.644, 15.104], [6.18, 5.149, 13.449], [5.088, 8.598, 17.199], [3.549, 1.507, 15.159], [0.352, 8.78, 17.939], [5.907, 5.764, 16.908], [3.419, 7.494, 17.42], [10.104, 2.922, 12.359], [4.838, 3.724, 15.475], [2.52, 9.057, 16.763], [9.072, 7.418, 16.875], [9.5, 7.702, 15.009]]}, "structure_after_r2SCAN": {"cell_angstrom": [10.5, 10.5, 30.0], "elements": "O Si Si Si O O O Si O O O Si Si O Si O Si Si Si O Si O O Si O O O Si Si O O O O O Si O O Si O O Si O O O O Si O O Si O O O O Si O Si O O O Si Si O O Si O O O O O O O O Hf O O Hf O O O O Hf O O Hf Hf O Hf O O O Hf O Hf O O O O O Hf O Hf O O O Hf O O Hf O O Hf Hf O O Hf O O O O Hf Hf O O O O Hf O Hf O O Hf O O O Hf O O O Hf O Hf O O Hf O Nb Tm O O O Tm O O O Tm O Nb O O O Tm O Nb O O O O Nb", "tags": "111000111110010001101110010110011100010110000011001010110000011100100001212122111212211222111112212121112212111121222211221111222212112222221121111111111111111111111111", "positions_angstrom": [[5.086, 2.624, 12.464], [7.625, 6.035, 13.109], [6.927, 6.762, 9.152], [1.159, 3.825, 6.266], [6.919, 7.622, 6.282], [6.469, 1.469, 6.503], [0.941, 5.457, 12.274], [10.173, 4.535, 11.85], [1.833, 8.06, 12.679], [7.845, 1.664, 11.224], [1.574, 9.833, 10.8], [8.874, 3.632, 6.592], [10.361, 4.846, 8.767], [3.597, 1.316, 10.695], [3.841, 4.795, 6.07], [1.033, 4.197, 7.853], [7.846, 0.888, 7.181], [7.39, 0.389, 10.295], [4.245, 10.388, 10.363], [4.77, 3.497, 5.671], [1.758, 6.521, 13.208], [10.185, 1.01, 10.523], [2.127, 0.246, 13.216], [8.081, 8.376, 7.166], [1.217, 0.791, 8.503], [7.857, 1.854, 15.127], [1.856, 8.238, 7.684], [6.28, 9.42, 14.435], [0.577, 10.436, 9.718], [8.982, 2.022, 6.885], [10.392, 9.069, 9.135], [7.521, 5.709, 10.053], [7.278, 7.308, 12.146], [8.198, 9.571, 10.859], [2.26, 1.358, 7.4], [3.602, 4.779, 7.669], [3.718, 9.927, 8.893], [9.38, 1.606, 11.785], [2.317, 4.683, 5.478], [8.876, 5.217, 12.519], [3.88, 2.725, 11.435], [7.567, 8.204, 8.725], [1.594, 2.268, 6.251], [10.159, 4.002, 5.64], [4.715, 6.122, 5.748], [6.066, 3.047, 6.554], [9.302, 8.468, 13.104], [5.837, 0.041, 10.317], [0.318, 7.854, 8.159], [0.245, 6.421, 8.933], [3.88, 9.394, 11.612], [8.157, 9.908, 6.624], [5.72, 7.893, 14.634], [4.162, 3.597, 8.611], [10.229, 4.29, 10.255], [7.949, 8.78, 12.231], [7.372, 3.883, 6.03], [3.384, 2.216, 8.212], [7.768, 0.681, 8.766], [3.17, 9.232, 7.517], [5.41, 7.195, 6.758], [4.028, 3.822, 10.209], [0.756, 6.692, 14.546], [2.339, 9.517, 12.177], [5.585, 6.609, 8.273], [2.811, 0.039, 6.624], [2.503, 2.984, 12.324], [9.612, 7.793, 7.038], [8.996, 4.578, 7.914], [4.389, 8.449, 6.826], [5.712, 3.369, 8.126], [6.837, 9.714, 12.96], [4.089, 0.399, 23.775], [1.839, 4.005, 18.179], [5.561, 0.4, 22.39], [2.718, 0.505, 20.036], [2.796, 9.157, 24.148], [8.081, 7.398, 22.196], [9.332, 0.624, 13.08], [7.076, 7.239, 18.499], [2.855, 3.974, 19.988], [8.084, 3.899, 22.197], [7.008, 9.153, 20.601], [4.089, 3.9, 23.778], [6.673, 5.652, 22.682], [4.137, 5.551, 20.28], [3.175, 3.527, 16.612], [5.556, 7.401, 22.388], [-0.01, 2.149, 24.198], [-0.011, 9.151, 24.201], [4.186, 0.36, 16.627], [7.079, 0.676, 18.511], [8.27, 4.034, 20.097], [4.321, 7.376, 18.782], [6.822, 5.661, 20.526], [2.835, 0.401, 22.19], [5.237, 9.148, 24.204], [2.134, 9.109, 20.612], [9.341, 3.899, 23.779], [4.311, 10.799, 18.771], [1.422, 5.654, 22.676], [1.515, 2.243, 20.415], [9.292, 5.697, 19.826], [2.714, 1.738, 17.333], [1.426, 2.152, 22.675], [0.305, 7.403, 22.386], [3.254, 6.024, 13.468], [6.676, 2.15, 22.684], [4.008, 2.25, 20.379], [9.61, 0.941, 16.979], [5.608, 5.636, 18.818], [8.283, 7.389, 20.055], [5.561, 3.901, 22.391], [1.612, 5.627, 20.565], [1.425, 9.152, 22.674], [0.31, 0.401, 22.385], [-0.013, 5.651, 24.201], [5.234, 5.651, 24.204], [7.65, 9.416, 15.388], [5.446, 2.076, 19.05], [9.339, 7.4, 23.778], [8.087, 0.394, 22.198], [6.959, 3.88, 18.535], [6.903, 2.118, 20.585], [9.206, 2.524, 19.149], [8.114, 10.664, 20.061], [2.833, 3.902, 22.194], [9.344, 0.398, 23.777], [8.047, 5.652, 24.152], [8.05, 2.152, 24.153], [7.024, 7.681, 16.536], [2.793, 5.656, 24.147], [5.33, 10.644, 14.831], [5.545, 1.94, 16.912], [6.674, 9.15, 22.681], [2.829, 7.41, 22.192], [0.308, 3.902, 22.386], [2.797, 2.153, 24.147], [4.086, 7.402, 23.776], [5.237, 2.15, 24.204], [2.739, 7.198, 20.1], [1.153, 10.707, 18.82], [8.047, 9.15, 24.154], [4.835, 5.907, 14.668], [3.304, 6.427, 16.09], [2.055, 2.137, 13.961], [7.827, 2.193, 17.269], [0.387, 1.671, 14.843], [1.877, 3.681, 15.077], [10.426, 9.463, 15.39], [0.656, 2.156, 18.268], [8.121, 6.628, 14.616], [1.828, 7.699, 18.278], [4.409, 3.917, 18.398], [5.709, 2.36, 14.41], [9.31, 9.09, 19.398], [9.38, 0.639, 15.003], [6.328, 5.183, 13.481], [5.156, 8.93, 16.893], [3.567, 1.771, 15.013], [0.312, 9.192, 17.661], [5.859, 6.077, 16.64], [3.47, 7.907, 17.133], [10.086, 2.968, 12.362], [4.713, 4.051, 15.329], [2.598, 9.496, 16.536], [9.181, 7.64, 16.688], [9.749, 7.75, 14.83]]}, "notes_on_the_results": {"known_limit": "Where our DFT code holds a lanthanide's 4f shell in the core, it uses pslibrary's PAW files with an added f projector. That projector was set by agreement with VASP, so a repeat in VASP isn't wholly independent. "}, "run_times": ["melt and quench of 2 cells with the learned potential PET-MAD, 64 runs (168 atoms): 2,195 to 6,364 s each on 4 vCPUs (AMD EPYC, Intel Xeon).", "r²SCAN relaxation in our DFT code, 128 runs (168 atoms): 156 to 834 s each on 16 vCPUs (AMD EPYC, Intel Xeon).", "HSE06 single point in our DFT code, 4 runs (168 atoms): 662 to 961 s each on 16 vCPUs (AMD EPYC)."]}